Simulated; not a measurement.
{"formula": "La3Rh2Pd2Ge4", "space_group": "Immm", "property": "optical response and colour of a metal", "method": {"name": "r²SCAN", "program": "dft", "known_error": "In our tests on 21 metals, its reflectance near 633 nm missed the measured one by 4 percentage points in the median, but by 19 to 28 in copper, TiN and AuAl₂, and in an earlier test by 38 in VN."}, "notes": ["The spectrum is that of independent particles, without local fields or spin–orbit coupling. The free electrons' damping isn't calculated, but taken as 0.1 eV. The transitions between bands are smeared by 0.1 eV, and their lifetimes, which would smooth peaks and dips, are left out.", "A reflectance is a flat surface's at normal incidence, and the colour is that of its mirror reflection in daylight. They and ε are means over polarisations. The film is free-standing and has that mean ε, and the sunlight is AM1.5G. The sphere is far smaller than the wavelength, and a value for a range is a mean over photon energy. The dip is the lowest clear local minimum from 390 to 750 nm, and its place is only rough.", "r²SCAN misplaces the f levels of La, so the transitions from or to them are unreliable.", "The lowest plasmon is taken as the first energy at which ε₁ rises through zero with an ε₂ under 2, or under 5 if that zero is sharp. The strongest peak of energy loss can lie far higher. Over 8 eV ε₁ often grazes zero, so the plasmon can be many eV wide, and another zero could have counted. Its energy hasn't been tested against measurement."], "caution": "The crystal's structure or ground state is in some doubt; see the notes after the results.", "values": {"unscreened_plasma_energy_of_free_electrons_eV": 3.52, "least_unscreened_plasma_energy_over_polarisations_eV": 2.77, "polarisation_of_plasmon_and_onset": "along a", "lowest_plasmon_eV": 13.1, "interband_onset_eV": null, "reflectance_percent": {"450 nm": 44, "550 nm": 40, "633 nm": 47, "650 nm": 50}, "permittivity_at_633_nm": {"ε1": -1.6, "ε2": 10}, "dip_in_reflectance": {"wavelength_nm": 560, "reflectance_percent": 40}, "interband_ε2": {"0.5 eV": 72, "0.75 eV": 46, "1 eV": 34, "1.25 eV": 22, "1.5 eV": 17, "2 eV": 9.8, "3 eV": 11, "5 eV": 7.7}, "plasmonic_quality_−ε1/ε2_at_633_nm": 0.15, "colour_CIELAB": {"L*": 70, "a*": 4, "b*": -3, "C*": 5}, "sunlight_absorbed_by_an_opaque_piece_percent": 44, "daylight_through_a_10_nm_film_percent": 39, "width_of_hyperbolic_range_eV": 0.0, "absorption_of_a_small_sphere_in_water_um2_per_um3": {"400 to 700 nm": 20, "700 to 1350 nm": 6.8}, "mean_interband_ε2_from_800_to_2500_nm": 35}, "structure": {"cell": {"a": 4.239, "b": 4.312, "c": 25.237}, "sites": [["La", "2a", 0, 0, 0], ["La", "4j", 0.5, 0, 0.3557], ["Rh", "4j", 0.5, 0, 0.0986], ["Pd", "4i", 0, 0, 0.2489], ["Ge", "4i", 0, 0, 0.4503], ["Ge", "4j", 0.5, 0, 0.1958]], "relaxed_in": "r²SCAN", "starting_structure": "a calculated one from the Open Quantum Materials Database"}, "ground_state": {"method": "r²SCAN", "program": "dft", "energy_above_hull_meV_per_atom": 76, "magnetic_order": "none"}, "notes_on_the_results": {"notes": ["The free electrons' plasma energy is 3.52 eV (4.0 along a, 3.7 along b and 2.8 along c). The plasmon is given for light polarised along a, where the crystal conducts best. That polarisation's ε₁ first rises through zero at 1.49 eV, but with an ε₂ of 12 that is too damped to count as a plasmon. The lowest zero that is sharp, or has little loss, is the plasmon at 13.10 eV.", "Up to 8 eV, the mean ε₂ of the transitions between bands has a local peak of 13 at 2.6 eV. For light polarised along a, the ε₂ of the transitions between bands is already over 1 at 0.3 eV, the lowest energy that is looked at, so no onset is given. A clear window, in which it stays under 1 just above the plasmon, is looked for only where the plasmon lies under 5 eV.", "At 633 nm, by axis, ε is 0.91 + 12i along a, −1.7 + 9.0i along b and −4.0 + 9.5i along c. Depending on the polarisation, it reflects 44% along a, 45% along b and 52% along c, a contrast of 8 points.", "Between 0.5 and 5 eV, a small sphere of it in water absorbs with its most prominent peak at 2.00 eV, where its cross-section for each volume is 20 μm² per μm³ and ε is −3.2 + 9.4i for the polarisation that absorbs most. By 5 eV that cross-section has risen further, to 55. The sphere's plasmon needs ε₁ near −3.5 and a small ε₂.", "From 1.49 eV to 2.21 eV, ε₁ is negative for one polarisation and positive for another, and that is the widest of several such stretches. But to count as hyperbolic it has to be larger in size than ε₂ in both, and no such range is 0.05 eV wide. Within that stretch it comes nearest at 1.60 eV, where ε is 2.6 + 14i along a, −9.3 + 17i along b and −14 + 15i along c.", "The remaining notes are on the crystal's structure and ground state.", "The crystal lies 76 meV per atom above another structure of this formula, one from OQMD in space group Immm too but with its atoms arranged differently."]}, "run_times": {"this_property": ["r²SCAN single point with independent-particle optics (11 atoms, 256 k-points, 128-point k-mesh for the optics, 205 bands, k·p interpolation between the k-points): 3.3 min on 4 vCPUs (Intel Xeon)."]}}